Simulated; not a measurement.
{"series": "Loss of X from HfHX3 as a radical, in the gas", "what_changes": "the ligand X", "about": "These values are gathered from the members' own records, and the series may have further members that aren't given here. A pair of members is compared in the methods that have both. The methods disagree on it if two put it in opposite orders, each by more than any stated margin, and it's otherwise too close to tell if one is within that margin. Signs are counted likewise. A percentage is null where the mean size is within the margin. Agreement between methods doesn't show that they're right.", "quantities": [{"quantity": "the reaction's enthalpy at 298 K, in kJ/mol", "methods_and_checks": ["Single points, in Gaussian bases, on PBE0-D3(BJ) structures, with shared vibrational and spin–orbit terms. CCSD(T) is in a triple-zeta basis, with MP2's correction to quadruple zeta. A member may never have been made. The check that follows covers only the members that are marked as within it. On 30 measured transition metals' bond enthalpies (nearly all to F, Cl or methyl, and none of them to Zr or Hf), ωB97M-V is off by a mean of 18 kJ/mol (4.8%), and passes the marks that were set beforehand."], "members": [{"member": "HfHCl3 (X = Cl)", "ωB97M-V": 523.0, "PBE0-D3(BJ)": 518.4, "r²SCAN-D4": 525.0, "ωB97M(2)": 523.6, "CCSD(T)": 522.3}, {"member": "HfH(NMe2)3 (X = NMe2, dimethylamido)", "ωB97M-V": 413.6, "PBE0-D3(BJ)": 393.3, "r²SCAN-D4": 384.0, "ωB97M(2)": 421.8, "CCSD(T)": 420.7}, {"member": "HfH(OMe)3 (X = OMe, methoxo)", "ωB97M-V": 514.4, "PBE0-D3(BJ)": 496.1, "r²SCAN-D4": 494.5, "ωB97M(2)": 521.5, "CCSD(T)": 531.4}], "agreement": {"margin": 4.0, "all methods": {"on_each_member's_sign": {"agree": 3, "disagree": 0}, "on_each_pair's_order": {"agree": 2, "disagree": 1}}, "PBE0-D3(BJ) against ωB97M-V": {"on_each_member's_sign": {"agree": 3, "disagree": 0}, "on_each_pair's_order": {"agree": 3, "disagree": 0}, "mean_difference": -14.4, "mean_absolute_difference_as_percent_of_the_mean_size": 3.0, "mean_absolute_difference_in_changes_between_members_as_percent_of_their_mean_size": 14.4}, "r²SCAN-D4 against ωB97M-V": {"on_each_member's_sign": {"agree": 3, "disagree": 0}, "on_each_pair's_order": {"agree": 3, "disagree": 0}, "mean_difference": -15.8, "mean_absolute_difference_as_percent_of_the_mean_size": 3.5, "mean_absolute_difference_in_changes_between_members_as_percent_of_their_mean_size": 28.9}, "ωB97M(2) against ωB97M-V": {"on_each_member's_sign": {"agree": 3, "disagree": 0}, "on_each_pair's_order": {"agree": 2, "disagree": 0, "too_close_to_tell": 1}, "mean_difference": 5.3, "mean_absolute_difference_as_percent_of_the_mean_size": 1.1, "mean_absolute_difference_in_changes_between_members_as_percent_of_their_mean_size": 6.9}, "CCSD(T) against ωB97M-V": {"on_each_member's_sign": {"agree": 3, "disagree": 0}, "on_each_pair's_order": {"agree": 2, "disagree": 1}, "mean_difference": 7.8, "mean_absolute_difference_as_percent_of_the_mean_size": 1.7, "mean_absolute_difference_in_changes_between_members_as_percent_of_their_mean_size": 16.2}}}, {"quantity": "the length of the bond that breaks, in Å", "methods_and_checks": ["Relaxed in PBE0-D3(BJ), in the DFT code. On 33 measured gas-phase bond lengths, PBE0-D3(BJ) is off by a mean of 0.009 Å (0.5%), and passes the marks that were set beforehand."], "members": [{"member": "HfHCl3 (X = Cl)", "PBE0-D3(BJ)": 2.302}, {"member": "HfH(NMe2)3 (X = NMe2, dimethylamido)", "PBE0-D3(BJ)": 2.016}, {"member": "HfH(OMe)3 (X = OMe, methoxo)", "PBE0-D3(BJ)": 1.904}]}]}